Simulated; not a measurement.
{"formula": "TiVCoAl", "space_group": "F-43m", "property": "refractive index and optical absorption", "method": {"name": "r²SCAN by independent particles, moved to HSE06's gap, without excitons, local fields, phonons or spin–orbit coupling", "program": "dft", "known_error": "We have no test on magnets, and in our tests on 54 other crystals with direct gaps over 1.2 eV, it missed the refractive index measured below the gap by 3% on average."}, "notes": ["In a magnet one shift for all transitions is crude, and those within an ion's own shell, which colour many such crystals, are missing.", "HSE06 can open a false gap in a magnetic chalcogenide, pnictide or intermetallic compound of V, Cr, Fe, Co or Ni that is really a metal, or make a real gap far too wide: in one of our tests three times the measured one.", "The onsets share the error of HSE06's gap. In our tests on 44 magnetic insulators of 3d metals, HSE06 missed the measured gap, mostly an edge of absorption, by 0.7 eV on average, and was usually too wide.", "The remaining notes are on the crystal's structure and ground state.", "r²SCAN puts the magnetic metals Cr, Fe and Co too low in energy beside many of their compounds, so one that has been made can seem unstable, most of all where that element is among its competing phases.", "In an intermetallic compound, boride, carbide or silicide of a transition metal, the gap in r²SCAN can be too wide as well as too narrow.", "r²SCAN can choose the wrong magnetic order, or give one to a crystal that really has none."], "caution": "Some of these results are doubtful; see the notes after them.", "structure": {"cell": {"a": 6.008}, "sites": [["Ti", "4a", 0, 0, 0], ["V", "4c", 0.25, 0.25, 0.25], ["Co", "4d", 0.75, 0.75, 0.75], ["Al", "4b", 0.5, 0.5, 0.5]], "relaxed_in": "r²SCAN", "starting_structure": "a calculated one from the Open Quantum Materials Database"}, "values": {"refractive_index_at_long_wavelengths": 4.91, "electronic_permittivity": 24.1, "refractive_index_at_589_nm": 6.81, "abbe_number": null, "onset_of_direct_absorption_at_1_per_μm_eV": 1.09, "onset_above_band_gap_eV": 0.41, "onset_of_direct_absorption_at_10_per_μm_eV": 1.56, "direct_absorption_at_589_nm_per_μm": 62, "efficiency_of_an_ideal_solar_cell_0.5_μm_thick_by_direct_absorption_percent": 15.8}, "ground_state": {"method": "r²SCAN", "program": "dft", "energy_above_hull_meV_per_atom": 31, "magnetic_order": "ferromagnetic"}, "notes_on_the_results": {"notes": ["Every transition is moved up by 0.17 eV, which makes the least direct gap 1.05 eV, as in HSE06. The band gap in HSE06 is 0.68 eV, and without phonons nothing is absorbed between the two.", "The transition across r²SCAN's least direct gap, at Γ, is weak: its Kane energy 2|p|²/m is 0.69 eV, as a mean over polarisations. Several states lie at each end, and the Kane energy is summed over those at one end. The first transition at that point whose mean Kane energy is 1 eV or more lies 0.47 eV higher.", "Up to 8 eV, the mean ε₂, smoothed by 0.1 eV, has peaks of 48 at 2.2 eV and 29 at 3.2 eV.", "Light of 589 nm lies above the direct gap, so the index there is the real part of a complex one, which we haven't tested and which can change fast with the wavelength. The index doesn't rise from 656 nm to 486, where it is 6.80 and 4.30, so it has no Abbe number.", "Sunlight (AM1.5G) offers 61.1 mA/cm² above the band gap of 0.68 eV, of which a film 500 nm thick on a mirror, with no reflection at its front, absorbs 43.4 by direct transitions. With only the radiative loss of a perfect absorber with that gap, a film's efficiency would be 15.8%. With so indirect a gap a real film also absorbs with a phonon's help, as silicon does, and could be far more efficient."]}, "run_times": {"this_property": ["HSE06 single point with band energies (4 atoms, 5×5×5 k-mesh, bands at 5 k-points, spin-polarised): 14 s on 16 vCPUs (AMD EPYC).", "HSE06 single point (4 atoms, 5×5×5 k-mesh, spin-polarised): 13 s on 16 vCPUs (AMD EPYC).", "r²SCAN single point with independent-particle optics (4 atoms, 9×9×9 k-mesh, 52 bands, k·p interpolation between the k-points, spin-polarised): 35 s on 4 vCPUs (AMD EPYC).", "r²SCAN single point with independent-particle optics (4 atoms, 9×9×9 k-mesh, 1 k-point for the optics, 21 empty bands, spin-polarised): 19 s on 4 vCPUs (AMD EPYC).", "Together these used 11 vCPU-minutes."]}}